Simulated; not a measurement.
{"formula": "NH3BH3", "space_group": "Cmc2_1", "property": "effective masses", "method": {"name": "r²SCAN+rVV10 without spin–orbit coupling or phonons, as the bare bands' conductivity masses, averaged over each edge's carriers at 300 K", "program": "The DFT code and BoltzTraP2 26.3.1", "known_error": "We have no test on crystals of molecules, whose masses depend strongly on the functional, and whose real carriers often hop as small polarons."}, "notes": ["A carrier's mass is the harmonic mean over directions.", "The distance to the next band is the least at one k-point, among the states within 0.1 eV of the edge.", "Coordinates of k are in the reciprocal axes of the conventional cell.", "The remaining notes are on the crystal's structure and ground state.", "In a crystal of molecules, the gap in r²SCAN+rVV10 was typically 35 to 45% narrower than by G₀W₀ in our tests."], "structure": {"cell": {"a": 5.98, "b": 6.585, "c": 6.027}, "sites": [["N", "4a", 0, 0.2166, 0], ["H", "4a", 0, 0.2391, 0.3801], ["H", "4a", 0, 0.3065, 0.8618], ["H", "8b", 0.1378, 0.1259, 0.9887], ["H", "8b", 0.1671, 0.4569, 0.2154], ["B", "4a", 0, 0.3506, 0.2189]], "relaxed_in": "r²SCAN+rVV10", "starting_structure": "a calculated one from the Materials Project"}, "values": {"electron_mass_mₑ": 0.77, "electron_masses_by_direction_mₑ": {"along b": 0.67, "along a": 0.69, "along c": 1.0}, "electron_density_of_states_mass_mₑ": 1.2, "effective_density_of_conduction_states_at_300_K_per_cm3": 3.3e+19, "conduction_bottom_at": "near k = (0, 0.39, 0)", "distance_to_the_next_conduction_band_eV": 1.46, "hole_mass_mₑ": 2.3, "hole_masses_by_direction_mₑ": {"along b": 1.6, "along c": 2.3, "along a": 5.0}, "hole_density_of_states_mass_mₑ": 2.5, "effective_density_of_valence_states_at_300_K_per_cm3": 1e+20, "valence_top_at": "Γ", "distance_to_the_next_valence_band_eV": 0.16}, "ground_state": {"method": "r²SCAN+rVV10", "program": "dft", "energy_above_hull_meV_per_atom": 47, "magnetic_order": "none"}, "notes_on_the_results": {"notes": ["The remaining notes are on the crystal's structure and ground state.", "The crystal's relaxation began in space group P2_1 with 16 atoms in the primitive cell, and ended within 0.03 Å of the higher symmetry of space group Cmc2_1."]}, "run_times": {"this_property": ["r²SCAN+rVV10 single point with band energies, 5 runs (16 atoms, 72 k-points): from 6 s (bands at 138 k-points) to 8 s (bands at 320 k-points) on 16 vCPUs (Intel Xeon), summing to 36 s.", "r²SCAN+rVV10 single point with band energies (16 atoms, 72 k-points, bands at 1 k-point): 8 s on 4 vCPUs (Intel Xeon).", "BoltzTraP2, band interpolation and Boltzmann transport (16 atoms, 4 bands, 632 irreducible k-points): 9 s on 4 vCPUs (AMD EPYC).", "Together these used 11 vCPU-minutes."]}}